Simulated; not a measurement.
{"material": "TaPd₃ on Si(111)", "family": "metallic compounds on silicon and germanium", "design": {"semiconductor": "Si", "face": "(111)", "contact": "TaPd3"}, "name": "TaPd₃ on Si(111)", "semiconductor": "Si", "semiconductor_face": "(111)", "contact": "TaPd3", "contact_structure": "relaxed from COD 1523443", "contact_space_group": "I4/mmm", "spin": "none, so any magnetic order is left out", "terminating_element": null, "segregated_element": null, "method": "Periodic cells of alternating semiconductor and contact, each with two interfaces and its own orientation of the contact, which takes the strain. The learned potential PET-MAD chose each cell's endings and arrangement. Our DFT code then relaxed all but the semiconductor's middle in r²SCAN (PAW, 480 eV). A barrier joins r²SCAN's Fermi level to the bulk's HSE06 band edges through the electrostatic potential in that middle, with spin–orbit coupling in the valence edge. It and the interface energy are means of the cell's two interfaces. The interface energy is against the bulk semiconductor and the strained contact, whose strain energy is the learned potential's, at the chemical potentials given, which are in the middle of any range that is left free, and against the pure element for any added atoms. That with no reservoir has each cell at the potentials that favour it least, of those that the two crystals allow. A relaxation has settled once its forces are under 0.12 eV/Å and the next step promises under 0.03 eV, or once they are under 0.35 eV/Å and two steps have gained under 0.03 eV.", "check_against_measurements": {"summary": "This method failed its comparison with measurements on such contacts. Against published barriers of 12 compound contacts on Si and Ge, half of them sputtered nitrides and most with one reading, it was 0.30 eV off (root mean square). The difference between two contacts was 0.36 eV off, which is worse than the 0.26 eV of predicting none, and had the right sign in only 7 of 18 pairs that differ by 0.2 eV or more. Three of the nitrides, including the worst miss, had an amorphous layer at the interface, which the calculation lacks, but it fails without them too. SiGe and interface energies are unchecked. So these values are this method's, and aren't known to be a real contact's.", "properties": {}}, "notes": ["every interface is clean and at 0 K; the search lets the outer 3 to 4 Å of each crystal mix, which for a reactive metal can take up most or all of the contact, as that may be only 11 Å thick", "the search is short and can miss the lowest arrangement, and the barriers have no image lowering or band bending", "the k-mesh is shifted to leave out the zone's centre, so states at a band's very edge aren't sampled; a negative barrier means that the Fermi level lies in the band, and its size is rough", "VASP supplied the band edges' small steps from the k-mesh to the true extrema, and the spin–orbit shift"], "caution": "Some of these results are doubtful; see the notes after them.", "electron_barrier_eV": 0.59, "hole_barrier_eV": 0.52, "hse06_band_gap_eV": 1.12, "interface_energy_J_per_m2": -0.06, "interface_energy_with_no_reservoir_J_per_m2": 0.39, "values_are": "means over the cells", "cells_without_a_result": 0, "barrier_standard_error_eV": 0.07, "barrier_standard_error_is": "from the 0.14 eV by which such a contact's cells usually scatter", "chemical_potentials_against_the_elements_eV": {"Si": 0.0, "Ta": -0.98, "Pd": -0.33}, "cells": [{"contact_face": "(101)", "contact_strains_percent": [4.8, -6.0], "area_angstrom2": 102.5, "formula": "Pd76Si128Ta18", "electron_barrier_eV": 0.64, "hole_barrier_eV": 0.48, "interface_energy_J_per_m2": -0.19, "depth_of_the_deepest_atom_whose_bonding_differs_from_the_bulks_angstrom": 4.0, "k_mesh": [4, 2, 1], "largest_force_eV_per_angstrom": 0.109, "relaxation_settled": true, "thickest_mixed_layer_angstrom": 2.9, "contact_atoms": 94, "contact_atoms_over_3.6_angstrom_from_the_semiconductors": 33, "structure_from_the_learned_potential": {"lattice_angstrom": [[-7.693, 0.0, 0.0], [3.846, -13.324, 0.0], [3.663, -5.332, 37.924]], "species": ["Ta", "Ta", "Ta", "Ta", "Ta", "Ta", "Pd", "Pd", "Pd", "Pd", "Pd", "Pd", "Si", "Si", "Si", "Pd", "Pd", "Si", "Pd", "Si", "Pd", "Si", "Pd", "Pd", "Si", "Pd", "Si", "Pd", "Pd", "Pd", "Pd", "Pd", "Pd", "Pd", "Si", "Si", "Si", "Si", "Si", "Si", "Si", "Si", "Si", "Si", "Si", "Si", "Si", "Si", "Si", "Si", "Si", "Si", "Si", "Si", "Si", "Si", "Si", "Si", "Si", "Si", "Si", "Si", "Si", "Si", "Si", "Si", "Si", "Si", "Si", "Si", "Si", "Si", "Si", "Si", "Si", "Si", "Si", "Si", "Si", "Si", "Si", "Si", "Si", "Si", "Si", "Si", "Si", "Si", "Si", "Si", "Si", "Si", "Si", "Si", "Si", "Si", "Si", "Si", "Si", "Si", "Si", "Si", "Si", "Si", "Si", "Si", "Si", "Si", "Si", "Si", "Si", "Si", "Si", "Si", "Si", "Si", "Si", "Si", "Si", "Si", "Si", "Si", "Si", "Si", "Si", "Si", "Si", "Si", "Si", "Si", "Si", "Si", "Si", "Si", "Si", "Si", "Si", "Si", "Si", "Si", "Si", "Si", "Si", "Si", "Si", "Si", "Pd", "Pd", "Pd", "Pd", "Pd", "Pd", "Pd", "Pd", "Pd", "Si", "Pd", "Si", "Pd", "Si", "Si", "Si", "Pd", "Pd", "Pd", "Si", "Si", "Si", "Pd", "Pd", "Pd", "Pd", "Pd", "Pd", "Ta", "Ta", "Ta", "Ta", "Ta", "Ta", "Pd", "Pd", "Pd", "Pd", "Pd", "Pd", "Pd", "Pd", "Pd", "Pd", "Pd", "Pd", "Pd", "Pd", "Pd", "Pd", "Pd", "Pd", "Ta", "Ta", "Ta", "Ta", "Ta", "Ta", "Pd", "Pd", "Pd", "Pd", "Pd", "Pd", "Pd", "Pd", "Pd", "Pd", "Pd", "Pd", "Pd", "Pd", "Pd", "Pd", "Pd", "Pd"], "cartesian_positions_angstrom": [[-2.616, -1.264, -14.003], [-0.495, -7.888, -13.887], [0.796, -3.454, -13.916], [-1.867, -12.302, -13.812], [-3.797, -5.693, -13.831], [2.636, -10.091, -13.665], [-3.188, -8.095, -12.802], [1.081, -5.89, -12.797], [3.106, -12.798, -12.882], [-0.373, -10.22, -12.71], [-5.278, -1.323, -12.837], [-2.079, -3.713, -12.778], [-0.461, -1.841, -12.362], [1.079, -11.994, -12.062], [-1.525, -6.198, -12.202], [-4.744, -3.98, -12.07], [-3.054, -10.768, -11.988], [-5.308, -7.627, -11.617], [-2.753, -1.263, -11.425], [0.803, -3.591, -11.188], [1.779, -9.885, -10.919], [-2.936, -13.322, -11.135], [-0.037, -7.65, -10.897], [-3.502, -6.086, -10.812], [-1.419, -9.591, -10.639], [-0.789, -12.415, -10.712], [-3.057, -3.494, -10.473], [-1.037, -4.845, -10.238], [-3.598, -8.718, -9.929], [1.935, -12.495, -9.824], [-5.181, -2.046, -10.078], [-0.33, -1.753, -9.933], [-6.025, -5.467, -9.93], [-3.189, -11.559, -9.453], [2.02, -10.046, -8.446], [0.041, -6.7, -8.469], [-3.846, -0.049, -8.461], [-3.776, -6.658, -8.416], [-1.806, -9.923, -8.203], [-1.928, -3.403, -8.242], [-5.735, -3.431, -8.202], [-0.076, -0.046, -8.07], [0.157, -8.868, -7.507], [-3.828, -2.224, -7.497], [-1.843, -12.254, -7.486], [-1.856, -5.637, -7.491], [-3.823, -8.889, -7.463], [-5.707, -5.68, -7.462], [0.031, -2.327, -7.438], [1.848, -12.203, -7.403], [0.0, -2.221, -5.104], [1.923, -12.214, -5.104], [0.0, -8.883, -5.104], [-3.846, -2.221, -5.104], [-1.923, -12.214, -5.104], [-3.846, -8.883, -5.104], [-5.77, -5.552, -5.104], [-1.923, -5.552, -5.104], [-5.77, -1.11, -4.318], [-3.846, -11.104, -4.318], [1.923, -7.773, -4.318], [-1.923, -1.11, -4.318], [0.0, -11.104, -4.318], [-1.923, -7.773, -4.318], [-3.846, -4.442, -4.318], [0.0, -4.442, -4.318], [-5.77, -1.11, -1.963], [-3.846, -11.104, -1.963], [1.923, -7.773, -1.963], [-1.923, -1.11, -1.963], [0.0, -11.104, -1.963], [-1.923, -7.773, -1.963], [-3.846, -4.442, -1.963], [0.0, -4.442, -1.963], [-3.846, 0.0, -1.178], [-1.923, -9.993, -1.178], [-3.846, -6.662, -1.178], [0.0, 0.0, -1.178], [1.923, -9.993, -1.178], [0.0, -6.662, -1.178], [-1.923, -3.331, -1.178], [-5.77, -3.331, -1.178], [-3.846, 0.0, 1.178], [-1.923, -9.993, 1.178], [-3.846, -6.662, 1.178], [0.0, 0.0, 1.178], [1.923, -9.993, 1.178], [0.0, -6.662, 1.178], [-1.923, -3.331, 1.178], [-5.77, -3.331, 1.178], [1.923, -12.214, 1.963], [0.0, -8.883, 1.963], [-1.923, -5.552, 1.963], [-1.923, -12.214, 1.963], [-3.846, -8.883, 1.963], [-5.77, -5.552, 1.963], [0.0, -2.221, 1.963], [-3.846, -2.221, 1.963], [1.923, -12.214, 4.318], [0.0, -8.883, 4.318], [-1.923, -5.552, 4.318], [-1.923, -12.214, 4.318], [-3.846, -8.883, 4.318], [-5.77, -5.552, 4.318], [0.0, -2.221, 4.318], [-3.846, -2.221, 4.318], [-3.846, -11.104, 5.104], [1.923, -7.773, 5.104], [0.0, -4.442, 5.104], [0.0, -11.104, 5.104], [-1.923, -7.773, 5.104], [-3.846, -4.442, 5.104], [-5.77, -1.11, 5.104], [-1.923, -1.11, 5.104], [-3.867, -4.465, 7.435], [0.007, -4.484, 7.44], [-1.943, -1.075, 7.462], [-5.802, -1.12, 7.463], [0.003, -11.099, 7.47], [-3.857, -11.089, 7.486], [1.926, -7.759, 7.469], [-1.906, -7.797, 7.49], [-1.926, -3.34, 8.085], [-0.05, -13.319, 8.245], [-5.784, -3.358, 8.221], [-3.859, -13.306, 8.278], [-3.826, -6.67, 8.254], [-1.912, -10.026, 8.314], [1.909, -9.963, 8.275], [0.006, -6.677, 8.304], [-1.93, -3.358, 10.382], [-0.068, -13.283, 10.617], [-5.847, -3.401, 10.576], [3.793, -13.299, 10.65], [-3.824, -6.634, 10.629], [-1.82, -10.034, 10.724], [1.868, -9.966, 10.66], [0.004, -6.674, 10.698], [-3.876, -2.251, 11.203], [-0.065, -2.228, 11.283], [-3.796, -8.892, 11.334], [-1.907, -5.51, 11.443], [1.853, -12.196, 11.404], [-1.998, -12.285, 11.642], [-5.756, -5.591, 11.525], [-0.002, -8.833, 11.677], [-2.162, -3.199, 12.783], [2.221, -8.951, 13.076], [-3.896, -0.719, 13.16], [-5.009, -3.523, 13.037], [-2.641, -10.174, 13.218], [-2.997, -7.377, 13.257], [0.242, -1.859, 13.577], [-0.674, -5.624, 13.607], [1.225, -11.679, 13.639], [-3.332, -5.13, 13.956], [-5.54, -6.115, 13.886], [-2.168, -13.025, 14.092], [-0.387, -8.686, 14.112], [-4.596, -10.644, 14.541], [-2.042, -1.492, 14.586], [0.851, -3.955, 14.629], [3.303, -12.973, 15.186], [-5.201, -1.759, 15.304], [-1.995, -3.878, 15.409], [-3.161, -8.651, 15.281], [0.51, -6.836, 15.479], [-0.037, -10.727, 15.447], [-1.974, -6.608, 15.944], [-2.503, -11.09, 15.874], [1.929, -8.85, 15.893], [0.552, -13.237, 15.993], [-4.781, -4.418, 16.04], [-0.151, -2.17, 16.278], [-2.332, -13.491, 17.083], [-3.106, -2.338, 17.155], [0.093, -4.7, 17.084], [-4.419, -6.79, 17.016], [2.164, -11.291, 17.091], [-0.998, -8.947, 17.04], [-1.282, -0.399, 17.936], [-0.576, -11.493, 17.852], [-5.744, -2.642, 17.953], [0.722, -7.11, 17.936], [-2.631, -4.828, 17.929], [-3.766, -9.3, 17.783], [-0.864, -2.879, 18.847], [-4.054, -0.607, 18.831], [-5.315, -5.084, 18.811], [1.178, -9.548, 18.784], [-2.107, -7.291, 18.737], [-3.344, -11.729, 18.758], [-6.808, -0.896, 19.708], [1.548, -12.014, 19.728], [-3.62, -3.102, 19.773], [-4.806, -7.573, 19.669], [-0.393, -5.366, 19.718], [-1.618, -9.789, 19.654], [-1.234, -12.24, 20.583], [-4.409, -10.032, 20.541], [-1.87, -1.145, 20.615], [-3.17, -5.573, 20.559], [-6.387, -3.348, 20.571], [0.049, -7.821, 20.578], [-3.996, -12.478, 21.461], [0.483, -10.269, 21.46], [-4.678, -1.349, 21.522], [-5.934, -5.798, 21.438], [-1.456, -3.592, 21.489], [-2.679, -8.064, 21.394], [-7.381, -1.651, 22.39], [0.942, -12.732, 22.39], [-4.264, -3.836, 22.44], [-5.48, -8.305, 22.334], [-1.032, -6.063, 22.356], [-2.264, -10.578, 22.363], [-1.831, -13.019, 23.424], [2.656, -10.739, 23.282], [-2.517, -1.872, 23.285], [-3.71, -6.343, 23.168], [0.686, -4.085, 23.371], [-0.57, -8.545, 23.229]]}, "structure_relaxed_in_r2scan": {"lattice_angstrom": [[-7.693, 0.0, 0.0], [3.846, -13.324, 0.0], [3.649, -5.328, 37.924]], "species": ["Ta", "Ta", "Ta", "Ta", "Ta", "Ta", "Pd", "Pd", "Pd", "Pd", "Pd", "Pd", "Si", "Si", "Si", "Pd", "Pd", "Si", "Pd", "Si", "Pd", "Si", "Pd", "Pd", "Si", "Pd", "Si", "Pd", "Pd", "Pd", "Pd", "Pd", "Pd", "Pd", "Si", "Si", "Si", "Si", "Si", "Si", "Si", "Si", "Si", "Si", "Si", "Si", "Si", "Si", "Si", "Si", "Si", "Si", "Si", "Si", "Si", "Si", "Si", "Si", "Si", "Si", "Si", "Si", "Si", "Si", "Si", "Si", "Si", "Si", "Si", "Si", "Si", "Si", "Si", "Si", "Si", "Si", "Si", "Si", "Si", "Si", "Si", "Si", "Si", "Si", "Si", "Si", "Si", "Si", "Si", "Si", "Si", "Si", "Si", "Si", "Si", "Si", "Si", "Si", "Si", "Si", "Si", "Si", "Si", "Si", "Si", "Si", "Si", "Si", "Si", "Si", "Si", "Si", "Si", "Si", "Si", "Si", "Si", "Si", "Si", "Si", "Si", "Si", "Si", "Si", "Si", "Si", "Si", "Si", "Si", "Si", "Si", "Si", "Si", "Si", "Si", "Si", "Si", "Si", "Si", "Si", "Si", "Si", "Si", "Si", "Si", "Si", "Pd", "Pd", "Pd", "Pd", "Pd", "Pd", "Pd", "Pd", "Pd", "Si", "Pd", "Si", "Pd", "Si", "Si", "Si", "Pd", "Pd", "Pd", "Si", "Si", "Si", "Pd", "Pd", "Pd", "Pd", "Pd", "Pd", "Ta", "Ta", "Ta", "Ta", "Ta", "Ta", "Pd", "Pd", "Pd", "Pd", "Pd", "Pd", "Pd", "Pd", "Pd", "Pd", "Pd", "Pd", "Pd", "Pd", "Pd", "Pd", "Pd", "Pd", "Ta", "Ta", "Ta", "Ta", "Ta", "Ta", "Pd", "Pd", "Pd", "Pd", "Pd", "Pd", "Pd", "Pd", "Pd", "Pd", "Pd", "Pd", "Pd", "Pd", "Pd", "Pd", "Pd", "Pd"], "cartesian_positions_angstrom": [[-2.645, -1.269, -13.981], [-0.496, -7.934, -13.905], [0.78, -3.5, -13.888], [-1.857, -12.324, -13.824], [-3.82, -5.71, -13.863], [2.647, -10.082, -13.689], [-3.281, -8.101, -12.848], [1.081, -5.929, -12.832], [3.111, -12.818, -12.841], [-0.368, -10.245, -12.711], [-5.239, -1.349, -12.887], [-2.101, -3.757, -12.758], [-0.517, -1.897, -12.377], [1.087, -12.008, -12.046], [-1.546, -6.228, -12.284], [-4.747, -4.022, -12.062], [-3.024, -10.766, -12.016], [-5.318, -7.635, -11.541], [-2.766, -1.287, -11.38], [0.822, -3.547, -11.134], [1.704, -9.88, -10.888], [-2.82, -13.294, -11.217], [-0.065, -7.636, -10.875], [-3.436, -6.093, -10.8], [-1.373, -9.624, -10.621], [-0.72, -12.417, -10.653], [-3.052, -3.536, -10.448], [-0.971, -4.905, -10.288], [-3.572, -8.753, -9.957], [1.946, -12.474, -9.817], [-5.158, -2.057, -10.125], [-0.24, -1.617, -9.981], [-5.964, -5.493, -9.947], [-3.14, -11.61, -9.477], [1.989, -10.041, -8.432], [0.026, -6.693, -8.464], [-3.822, -0.042, -8.415], [-3.786, -6.646, -8.385], [-1.845, -9.947, -8.174], [-1.932, -3.419, -8.268], [-5.721, -3.392, -8.193], [-0.062, -0.014, -8.003], [0.13, -8.865, -7.516], [-3.81, -2.221, -7.474], [-1.823, -12.257, -7.469], [-1.861, -5.633, -7.481], [-3.861, -8.861, -7.475], [-5.733, -5.664, -7.472], [0.022, -2.307, -7.468], [1.847, -12.185, -7.392], [0.0, -2.221, -5.104], [1.923, -12.214, -5.104], [0.0, -8.883, -5.104], [-3.846, -2.221, -5.104], [-1.923, -12.214, -5.104], [-3.846, -8.883, -5.104], [-5.77, -5.552, -5.104], [-1.923, -5.552, -5.104], [-5.77, -1.11, -4.318], [-3.846, -11.104, -4.318], [1.923, -7.773, -4.318], [-1.923, -1.11, -4.318], [0.0, -11.104, -4.318], [-1.923, -7.773, -4.318], [-3.846, -4.442, -4.318], [0.0, -4.442, -4.318], [-5.77, -1.11, -1.963], [-3.846, -11.104, -1.963], [1.923, -7.773, -1.963], [-1.923, -1.11, -1.963], [0.0, -11.104, -1.963], [-1.923, -7.773, -1.963], [-3.846, -4.442, -1.963], [0.0, -4.442, -1.963], [-3.846, 0.0, -1.178], [-1.923, -9.993, -1.178], [-3.846, -6.662, -1.178], [0.0, 0.0, -1.178], [1.923, -9.993, -1.178], [0.0, -6.662, -1.178], [-1.923, -3.331, -1.178], [-5.77, -3.331, -1.178], [-3.846, 0.0, 1.178], [-1.923, -9.993, 1.178], [-3.846, -6.662, 1.178], [0.0, 0.0, 1.178], [1.923, -9.993, 1.178], [0.0, -6.662, 1.178], [-1.923, -3.331, 1.178], [-5.77, -3.331, 1.178], [1.923, -12.214, 1.963], [0.0, -8.883, 1.963], [-1.923, -5.552, 1.963], [-1.923, -12.214, 1.963], [-3.846, -8.883, 1.963], [-5.77, -5.552, 1.963], [0.0, -2.221, 1.963], [-3.846, -2.221, 1.963], [1.923, -12.214, 4.318], [0.0, -8.883, 4.318], [-1.923, -5.552, 4.318], [-1.923, -12.214, 4.318], [-3.846, -8.883, 4.318], [-5.77, -5.552, 4.318], [0.0, -2.221, 4.318], [-3.846, -2.221, 4.318], [-3.846, -11.104, 5.104], [1.923, -7.773, 5.104], [0.0, -4.442, 5.104], [0.0, -11.104, 5.104], [-1.923, -7.773, 5.104], [-3.846, -4.442, 5.104], [-5.77, -1.11, 5.104], [-1.923, -1.11, 5.104], [-3.858, -4.462, 7.439], [0.014, -4.472, 7.439], [-1.941, -1.07, 7.474], [-5.8, -1.103, 7.47], [0.0, -11.096, 7.473], [-3.863, -11.079, 7.485], [1.941, -7.749, 7.467], [-1.888, -7.794, 7.488], [-1.921, -3.332, 8.09], [-0.043, -13.311, 8.276], [-5.774, -3.342, 8.206], [-3.864, -13.29, 8.282], [-3.798, -6.666, 8.254], [-1.917, -10.02, 8.31], [1.903, -9.949, 8.268], [0.021, -6.662, 8.298], [-1.94, -3.333, 10.392], [-0.083, -13.27, 10.673], [-5.854, -3.38, 10.554], [3.772, -13.288, 10.655], [-3.796, -6.613, 10.632], [-1.841, -10.012, 10.721], [1.858, -9.965, 10.64], [0.033, -6.679, 10.687], [-3.883, -2.25, 11.185], [-0.063, -2.218, 11.268], [-3.823, -8.873, 11.284], [-1.854, -5.493, 11.428], [1.851, -12.168, 11.438], [-2.036, -12.259, 11.648], [-5.724, -5.574, 11.465], [-0.014, -8.825, 11.681], [-2.141, -3.218, 12.807], [2.2, -8.977, 13.049], [-3.844, -0.817, 13.2], [-5.042, -3.561, 13.018], [-2.688, -10.082, 13.188], [-2.997, -7.32, 13.259], [0.261, -1.888, 13.582], [-0.701, -5.604, 13.631], [1.231, -11.727, 13.697], [-3.36, -5.091, 13.949], [-5.55, -6.148, 13.851], [-2.141, -13.12, 14.031], [-0.425, -8.669, 14.148], [-4.587, -10.653, 14.507], [-1.972, -1.496, 14.567], [0.884, -4.003, 14.646], [3.344, -12.967, 15.181], [-5.196, -1.798, 15.313], [-2.003, -3.886, 15.428], [-3.143, -8.596, 15.275], [0.552, -6.826, 15.463], [0.041, -10.682, 15.499], [-1.896, -6.619, 15.986], [-2.431, -11.062, 15.801], [1.989, -8.843, 15.868], [0.607, -13.28, 16.007], [-4.758, -4.434, 16.063], [-0.133, -2.177, 16.272], [-2.329, -13.471, 17.064], [-3.104, -2.349, 17.163], [0.105, -4.667, 17.109], [-4.411, -6.791, 17.051], [2.186, -11.281, 17.077], [-1.022, -8.962, 17.091], [-1.279, -0.41, 17.928], [-0.589, -11.507, 17.828], [-5.743, -2.641, 17.942], [0.712, -7.091, 17.899], [-2.628, -4.835, 17.926], [-3.756, -9.3, 17.768], [-0.86, -2.888, 18.867], [-4.051, -0.612, 18.831], [-5.32, -5.092, 18.842], [1.16, -9.535, 18.771], [-2.135, -7.289, 18.766], [-3.356, -11.73, 18.752], [-6.808, -0.9, 19.675], [1.547, -12.009, 19.697], [-3.623, -3.117, 19.765], [-4.827, -7.577, 19.671], [-0.404, -5.381, 19.707], [-1.637, -9.8, 19.652], [-1.237, -12.26, 20.577], [-4.43, -10.033, 20.541], [-1.892, -1.138, 20.613], [-3.178, -5.585, 20.574], [-6.394, -3.353, 20.569], [0.062, -7.833, 20.59], [-4.016, -12.489, 21.446], [0.468, -10.274, 21.447], [-4.693, -1.37, 21.503], [-5.954, -5.805, 21.456], [-1.48, -3.604, 21.495], [-2.703, -8.071, 21.418], [-7.392, -1.667, 22.352], [0.914, -12.752, 22.35], [-4.284, -3.843, 22.444], [-5.503, -8.312, 22.349], [-1.027, -6.075, 22.34], [-2.279, -10.58, 22.321], [-1.86, -13.016, 23.358], [2.64, -10.76, 23.25], [-2.526, -1.878, 23.287], [-3.723, -6.356, 23.192], [0.681, -4.079, 23.383], [-0.595, -8.562, 23.232]]}}, {"contact_face": "(101)", "contact_strains_percent": [4.8, -6.0], "area_angstrom2": 102.5, "formula": "Pd74Si128Ta18", "electron_barrier_eV": 0.62, "hole_barrier_eV": 0.5, "interface_energy_J_per_m2": -0.15, "depth_of_the_deepest_atom_whose_bonding_differs_from_the_bulks_angstrom": 4.0, "k_mesh": [4, 2, 1], "largest_force_eV_per_angstrom": 0.117, "relaxation_settled": true, "thickest_mixed_layer_angstrom": 2.5, "contact_atoms": 92, "contact_atoms_over_3.6_angstrom_from_the_semiconductors": 36, "structure_from_the_learned_potential": {"lattice_angstrom": [[-7.693, 0.0, 0.0], [3.846, -13.324, 0.0], [1.567, -5.36, 37.774]], "species": ["Ta", "Ta", "Ta", "Ta", "Ta", "Ta", "Pd", "Pd", "Pd", "Pd", "Pd", "Pd", "Si", "Pd", "Pd", "Pd", "Pd", "Si", "Pd", "Si", "Pd", "Pd", "Si", "Si", "Pd", "Pd", "Si", "Si", "Pd", "Pd", "Pd", "Pd", "Si", "Si", "Si", "Si", "Si", "Si", "Si", "Si", "Si", "Si", "Si", "Si", "Si", "Si", "Si", "Si", "Si", "Si", "Si", "Si", "Si", "Si", "Si", "Si", "Si", "Si", "Si", "Si", "Si", "Si", "Si", "Si", "Si", "Si", "Si", "Si", "Si", "Si", "Si", "Si", "Si", "Si", "Si", "Si", "Si", "Si", "Si", "Si", "Si", "Si", "Si", "Si", "Si", "Si", "Si", "Si", "Si", "Si", "Si", "Si", "Si", "Si", "Si", "Si", "Si", "Si", "Si", "Si", "Si", "Si", "Si", "Si", "Si", "Si", "Si", "Si", "Si", "Si", "Si", "Si", "Si", "Si", "Si", "Si", "Si", "Si", "Si", "Si", "Si", "Si", "Si", "Si", "Si", "Si", "Si", "Si", "Si", "Si", "Si", "Si", "Si", "Si", "Si", "Si", "Si", "Si", "Si", "Si", "Si", "Si", "Si", "Si", "Pd", "Pd", "Pd", "Pd", "Pd", "Pd", "Si", "Si", "Si", "Pd", "Pd", "Pd", "Pd", "Si", "Si", "Si", "Si", "Si", "Pd", "Pd", "Pd", "Si", "Pd", "Pd", "Pd", "Pd", "Pd", "Pd", "Ta", "Ta", "Ta", "Ta", "Ta", "Ta", "Pd", "Pd", "Pd", "Pd", "Pd", "Pd", "Pd", "Pd", "Pd", "Pd", "Pd", "Pd", "Pd", "Pd", "Pd", "Pd", "Pd", "Pd", "Ta", "Ta", "Ta", "Ta", "Ta", "Ta", "Pd", "Pd", "Pd", "Pd", "Pd", "Pd", "Pd", "Pd", "Pd", "Pd", "Pd", "Pd", "Pd", "Pd", "Pd", "Pd", "Pd", "Pd"], "cartesian_positions_angstrom": [[1.752, -7.967, -13.876], [-4.606, -3.524, -13.687], [-0.216, -1.229, -13.711], [0.531, -12.415, -13.758], [-2.675, -10.195, -13.651], [-1.404, -5.734, -13.537], [0.066, -9.952, -12.994], [3.181, -12.175, -12.844], [-5.212, -1.18, -12.761], [-1.865, -3.232, -12.738], [-3.107, -7.764, -12.69], [1.421, -5.424, -12.696], [0.584, -3.166, -12.146], [-0.239, -7.478, -11.99], [-3.56, -5.143, -11.708], [-2.502, -0.626, -11.702], [-5.018, -9.582, -11.748], [-5.164, -7.181, -11.441], [-1.008, -12.012, -11.609], [-3.254, -11.185, -11.03], [-6.98, -0.246, -10.775], [-1.709, -9.442, -10.69], [0.619, -10.463, -10.772], [-2.94, -2.986, -10.636], [-5.354, -2.984, -10.592], [-0.872, -5.205, -10.672], [-2.374, -7.066, -10.46], [-4.547, -0.73, -10.363], [-0.626, -2.489, -10.117], [2.377, -11.849, -9.974], [-5.738, -5.649, -9.786], [1.066, -8.335, -9.743], [-7.656, -0.055, -8.436], [-3.812, -6.719, -8.421], [-0.014, -6.553, -8.369], [-1.964, -9.975, -8.356], [-5.779, -3.33, -8.264], [-1.999, -3.34, -8.27], [1.928, -10.064, -8.248], [-3.945, -0.074, -8.168], [-0.065, -8.881, -7.505], [1.908, -12.337, -7.512], [-1.964, -5.557, -7.492], [-0.031, -2.23, -7.502], [-1.985, -12.192, -7.47], [-3.859, -8.905, -7.478], [-5.773, -5.528, -7.41], [-3.888, -2.262, -7.391], [0.0, -2.221, -5.104], [1.923, -12.214, -5.104], [0.0, -8.883, -5.104], [-3.846, -2.221, -5.104], [-1.923, -12.214, -5.104], [-3.846, -8.883, -5.104], [-5.77, -5.552, -5.104], [-1.923, -5.552, -5.104], [-5.77, -1.11, -4.318], [-3.846, -11.104, -4.318], [1.923, -7.773, -4.318], [-1.923, -1.11, -4.318], [0.0, -11.104, -4.318], [-1.923, -7.773, -4.318], [-3.846, -4.442, -4.318], [0.0, -4.442, -4.318], [-5.77, -1.11, -1.963], [-3.846, -11.104, -1.963], [1.923, -7.773, -1.963], [-1.923, -1.11, -1.963], [0.0, -11.104, -1.963], [-1.923, -7.773, -1.963], [-3.846, -4.442, -1.963], [0.0, -4.442, -1.963], [-3.846, 0.0, -1.178], [-1.923, -9.993, -1.178], [-3.846, -6.662, -1.178], [0.0, 0.0, -1.178], [1.923, -9.993, -1.178], [0.0, -6.662, -1.178], [-1.923, -3.331, -1.178], [-5.77, -3.331, -1.178], [-3.846, 0.0, 1.178], [-1.923, -9.993, 1.178], [-3.846, -6.662, 1.178], [0.0, 0.0, 1.178], [1.923, -9.993, 1.178], [0.0, -6.662, 1.178], [-1.923, -3.331, 1.178], [-5.77, -3.331, 1.178], [1.923, -12.214, 1.963], [0.0, -8.883, 1.963], [-1.923, -5.552, 1.963], [-1.923, -12.214, 1.963], [-3.846, -8.883, 1.963], [-5.77, -5.552, 1.963], [0.0, -2.221, 1.963], [-3.846, -2.221, 1.963], [1.923, -12.214, 4.318], [0.0, -8.883, 4.318], [-1.923, -5.552, 4.318], [-1.923, -12.214, 4.318], [-3.846, -8.883, 4.318], [-5.77, -5.552, 4.318], [0.0, -2.221, 4.318], [-3.846, -2.221, 4.318], [-3.846, -11.104, 5.104], [1.923, -7.773, 5.104], [0.0, -4.442, 5.104], [0.0, -11.104, 5.104], [-1.923, -7.773, 5.104], [-3.846, -4.442, 5.104], [-5.77, -1.11, 5.104], [-1.923, -1.11, 5.104], [-1.903, -1.132, 7.423], [-5.751, -1.145, 7.429], [-3.877, -11.098, 7.453], [-0.011, -11.07, 7.456], [-1.94, -7.741, 7.466], [-0.002, -4.458, 7.486], [1.904, -7.773, 7.5], [-3.835, -4.471, 7.506], [0.02, -13.323, 8.099], [-7.665, -0.022, 8.16], [-1.967, -9.961, 8.197], [-1.914, -3.321, 8.272], [-5.763, -3.35, 8.266], [1.913, -9.991, 8.311], [-0.022, -6.667, 8.332], [-3.865, -6.697, 8.346], [-3.865, -0.022, 10.396], [-0.029, -0.071, 10.488], [-2.006, -9.918, 10.528], [-5.858, -3.32, 10.63], [-1.938, -3.262, 10.649], [1.897, -9.994, 10.723], [-0.085, -6.665, 10.754], [-3.828, -6.72, 10.769], [-1.885, -12.165, 11.088], [1.895, -12.304, 11.24], [-3.892, -2.132, 11.415], [-0.098, -8.934, 11.439], [-5.817, -5.593, 11.459], [-1.959, -5.445, 11.526], [-0.001, -2.183, 11.6], [-3.852, -9.016, 11.723], [-3.175, -13.252, 12.868], [-5.059, -3.795, 12.95], [-2.017, -2.364, 13.144], [-4.759, -7.133, 13.121], [2.679, -11.07, 13.277], [0.014, -5.464, 13.369], [-1.117, -12.103, 13.356], [1.509, -13.243, 13.526], [-0.746, -9.614, 13.616], [-4.392, -1.109, 13.652], [-2.703, -5.204, 13.81], [0.55, -2.411, 14.116], [-3.062, -9.125, 14.224], [1.768, -9.224, 14.574], [-1.511, -7.164, 14.548], [-3.095, -11.587, 14.709], [-5.003, -5.245, 14.756], [-1.158, -3.857, 15.015], [0.409, -11.43, 15.035], [-0.72, -0.166, 15.258], [1.234, -7.03, 15.336], [-5.098, -2.59, 15.4], [-1.682, -13.239, 15.942], [-2.582, -2.15, 15.943], [-0.564, -8.943, 15.984], [-3.529, -6.732, 16.023], [0.88, -4.407, 16.134], [2.849, -10.862, 16.172], [0.383, -1.892, 17.02], [-2.093, -10.802, 17.071], [1.092, -13.022, 17.053], [-0.866, -6.378, 17.04], [-3.958, -4.241, 17.053], [2.383, -8.559, 17.214], [0.632, -10.57, 17.861], [-5.733, -6.119, 17.933], [-2.573, -8.393, 17.88], [-1.322, -3.909, 17.74], [-3.833, -12.783, 17.866], [-4.562, -1.698, 17.8], [0.155, -8.098, 18.719], [-6.242, -3.654, 18.767], [-2.992, -5.927, 18.788], [-1.768, -1.468, 18.7], [-4.26, -10.349, 18.851], [-1.107, -12.556, 18.716], [-1.51, -10.074, 19.704], [-0.278, -5.618, 19.649], [-4.71, -7.854, 19.746], [-3.463, -3.412, 19.64], [1.663, -12.303, 19.647], [-6.657, -1.183, 19.674], [-3.217, -12.065, 20.598], [-1.955, -7.634, 20.591], [1.228, -9.843, 20.522], [-5.163, -5.389, 20.565], [-3.906, -0.954, 20.526], [-0.688, -3.178, 20.525], [-0.469, -11.816, 21.424], [0.796, -7.393, 21.41], [-3.627, -9.608, 21.496], [-2.411, -5.175, 21.429], [-1.124, -0.721, 21.363], [-5.578, -2.951, 21.434], [-0.871, -9.365, 22.384], [0.364, -4.913, 22.271], [-4.14, -7.122, 22.363], [-2.85, -2.683, 22.242], [2.293, -11.546, 22.33], [-5.995, -0.484, 22.356], [-2.582, -11.343, 23.293], [-1.375, -6.892, 23.243], [1.833, -9.113, 23.21], [-4.524, -4.641, 23.297], [-3.309, -0.196, 23.168], [-0.048, -2.445, 23.158]]}, "structure_relaxed_in_r2scan": {"lattice_angstrom": [[-7.693, 0.0, 0.0], [3.846, -13.324, 0.0], [1.579, -5.348, 37.759]], "species": ["Ta", "Ta", "Ta", "Ta", "Ta", "Ta", "Pd", "Pd", "Pd", "Pd", "Pd", "Pd", "Si", "Pd", "Pd", "Pd", "Pd", "Si", "Pd", "Si", "Pd", "Pd", "Si", "Si", "Pd", "Pd", "Si", "Si", "Pd", "Pd", "Pd", "Pd", "Si", "Si", "Si", "Si", "Si", "Si", "Si", "Si", "Si", "Si", "Si", "Si", "Si", "Si", "Si", "Si", "Si", "Si", "Si", "Si", "Si", "Si", "Si", "Si", "Si", "Si", "Si", "Si", "Si", "Si", "Si", "Si", "Si", "Si", "Si", "Si", "Si", "Si", "Si", "Si", "Si", "Si", "Si", "Si", "Si", "Si", "Si", "Si", "Si", "Si", "Si", "Si", "Si", "Si", "Si", "Si", "Si", "Si", "Si", "Si", "Si", "Si", "Si", "Si", "Si", "Si", "Si", "Si", "Si", "Si", "Si", "Si", "Si", "Si", "Si", "Si", "Si", "Si", "Si", "Si", "Si", "Si", "Si", "Si", "Si", "Si", "Si", "Si", "Si", "Si", "Si", "Si", "Si", "Si", "Si", "Si", "Si", "Si", "Si", "Si", "Si", "Si", "Si", "Si", "Si", "Si", "Si", "Si", "Si", "Si", "Si", "Si", "Pd", "Pd", "Pd", "Pd", "Pd", "Pd", "Si", "Si", "Si", "Pd", "Pd", "Pd", "Pd", "Si", "Si", "Si", "Si", "Si", "Pd", "Pd", "Pd", "Si", "Pd", "Pd", "Pd", "Pd", "Pd", "Pd", "Ta", "Ta", "Ta", "Ta", "Ta", "Ta", "Pd", "Pd", "Pd", "Pd", "Pd", "Pd", "Pd", "Pd", "Pd", "Pd", "Pd", "Pd", "Pd", "Pd", "Pd", "Pd", "Pd", "Pd", "Ta", "Ta", "Ta", "Ta", "Ta", "Ta", "Pd", "Pd", "Pd", "Pd", "Pd", "Pd", "Pd", "Pd", "Pd", "Pd", "Pd", "Pd", "Pd", "Pd", "Pd", "Pd", "Pd", "Pd"], "cartesian_positions_angstrom": [[1.72, -7.959, -13.855], [-4.543, -3.525, -13.659], [-0.252, -1.236, -13.706], [0.528, -12.396, -13.742], [-2.698, -10.194, -13.662], [-1.397, -5.727, -13.58], [0.055, -9.938, -12.954], [3.186, -12.176, -12.848], [-5.266, -1.183, -12.758], [-1.846, -3.26, -12.75], [-3.076, -7.75, -12.67], [1.473, -5.397, -12.66], [0.65, -3.129, -12.179], [-0.222, -7.427, -11.941], [-3.526, -5.152, -11.683], [-2.5, -0.634, -11.735], [-5.012, -9.572, -11.73], [-5.141, -7.175, -11.444], [-0.974, -12.031, -11.579], [-3.278, -11.226, -11.041], [-6.982, -0.24, -10.73], [-1.759, -9.479, -10.714], [0.609, -10.423, -10.751], [-2.962, -2.974, -10.654], [-5.373, -2.973, -10.571], [-0.91, -5.274, -10.414], [-2.358, -7.122, -10.434], [-4.505, -0.751, -10.349], [-0.647, -2.515, -10.21], [2.326, -11.862, -9.971], [-5.684, -5.636, -9.792], [1.164, -8.346, -9.692], [-7.653, -0.064, -8.39], [-3.833, -6.735, -8.436], [-0.055, -6.559, -8.366], [-1.977, -9.977, -8.345], [-5.803, -3.325, -8.247], [-2.003, -3.338, -8.311], [1.902, -10.088, -8.179], [-3.954, -0.087, -8.148], [-0.093, -8.864, -7.507], [1.909, -12.357, -7.5], [-1.996, -5.542, -7.502], [-0.05, -2.244, -7.502], [-1.993, -12.19, -7.466], [-3.88, -8.907, -7.477], [-5.834, -5.523, -7.419], [-3.896, -2.283, -7.391], [0.0, -2.221, -5.104], [1.923, -12.214, -5.104], [0.0, -8.883, -5.104], [-3.846, -2.221, -5.104], [-1.923, -12.214, -5.104], [-3.846, -8.883, -5.104], [-5.77, -5.552, -5.104], [-1.923, -5.552, -5.104], [-5.77, -1.11, -4.318], [-3.846, -11.104, -4.318], [1.923, -7.773, -4.318], [-1.923, -1.11, -4.318], [0.0, -11.104, -4.318], [-1.923, -7.773, -4.318], [-3.846, -4.442, -4.318], [0.0, -4.442, -4.318], [-5.77, -1.11, -1.963], [-3.846, -11.104, -1.963], [1.923, -7.773, -1.963], [-1.923, -1.11, -1.963], [0.0, -11.104, -1.963], [-1.923, -7.773, -1.963], [-3.846, -4.442, -1.963], [0.0, -4.442, -1.963], [-3.846, 0.0, -1.178], [-1.923, -9.993, -1.178], [-3.846, -6.662, -1.178], [0.0, 0.0, -1.178], [1.923, -9.993, -1.178], [0.0, -6.662, -1.178], [-1.923, -3.331, -1.178], [-5.77, -3.331, -1.178], [-3.846, 0.0, 1.178], [-1.923, -9.993, 1.178], [-3.846, -6.662, 1.178], [0.0, 0.0, 1.178], [1.923, -9.993, 1.178], [0.0, -6.662, 1.178], [-1.923, -3.331, 1.178], [-5.77, -3.331, 1.178], [1.923, -12.214, 1.963], [0.0, -8.883, 1.963], [-1.923, -5.552, 1.963], [-1.923, -12.214, 1.963], [-3.846, -8.883, 1.963], [-5.77, -5.552, 1.963], [0.0, -2.221, 1.963], [-3.846, -2.221, 1.963], [1.923, -12.214, 4.318], [0.0, -8.883, 4.318], [-1.923, -5.552, 4.318], [-1.923, -12.214, 4.318], [-3.846, -8.883, 4.318], [-5.77, -5.552, 4.318], [0.0, -2.221, 4.318], [-3.846, -2.221, 4.318], [-3.846, -11.104, 5.104], [1.923, -7.773, 5.104], [0.0, -4.442, 5.104], [0.0, -11.104, 5.104], [-1.923, -7.773, 5.104], [-3.846, -4.442, 5.104], [-5.77, -1.11, 5.104], [-1.923, -1.11, 5.104], [-1.898, -1.131, 7.421], [-5.746, -1.146, 7.43], [-3.87, -11.101, 7.45], [-0.004, -11.078, 7.456], [-1.933, -7.748, 7.474], [0.012, -4.457, 7.487], [1.912, -7.773, 7.506], [-3.818, -4.471, 7.512], [0.024, -13.327, 8.109], [-7.662, -0.02, 8.159], [-1.957, -9.976, 8.193], [-1.895, -3.315, 8.273], [-5.744, -3.351, 8.266], [1.919, -9.995, 8.303], [-0.012, -6.665, 8.342], [-3.854, -6.697, 8.355], [-3.854, -0.055, 10.411], [-0.029, -0.074, 10.483], [-1.989, -9.941, 10.524], [-5.86, -3.326, 10.634], [-1.924, -3.283, 10.645], [1.924, -9.999, 10.709], [-0.076, -6.668, 10.766], [-3.818, -6.729, 10.786], [-1.878, -12.194, 11.092], [1.902, -12.307, 11.262], [-3.864, -2.176, 11.388], [-0.072, -8.946, 11.416], [-5.796, -5.584, 11.439], [-1.948, -5.455, 11.542], [0.007, -2.183, 11.61], [-3.819, -9.016, 11.701], [-3.214, -13.239, 12.876], [-5.064, -3.751, 12.95], [-2.022, -2.373, 13.154], [-4.8, -7.126, 13.149], [2.72, -11.008, 13.28], [-0.03, -5.414, 13.394], [-1.141, -12.083, 13.386], [1.495, -13.241, 13.518], [-0.695, -9.644, 13.59], [-4.424, -1.097, 13.63], [-2.737, -5.169, 13.846], [0.522, -2.402, 14.137], [-3.006, -9.073, 14.15], [1.694, -9.224, 14.583], [-1.502, -7.11, 14.564], [-3.103, -11.522, 14.711], [-5.037, -5.238, 14.723], [-1.165, -3.866, 15.059], [0.415, -11.466, 15.052], [-0.74, -0.132, 15.265], [1.211, -7.009, 15.352], [-5.099, -2.606, 15.379], [-1.736, -13.242, 15.915], [-2.595, -2.134, 15.928], [-0.609, -8.931, 15.974], [-3.584, -6.762, 16.005], [0.892, -4.401, 16.16], [2.813, -10.878, 16.191], [0.386, -1.892, 17.027], [-2.095, -10.802, 17.08], [1.096, -13.03, 17.058], [-0.877, -6.382, 17.071], [-3.944, -4.259, 17.018], [2.378, -8.567, 17.212], [0.622, -10.579, 17.859], [-5.734, -6.126, 17.938], [-2.598, -8.399, 17.861], [-1.326, -3.904, 17.733], [-3.839, -12.78, 17.863], [-4.573, -1.711, 17.767], [0.145, -8.106, 18.72], [-6.246, -3.656, 18.779], [-2.991, -5.928, 18.804], [-1.763, -1.473, 18.69], [-4.258, -10.354, 18.867], [-1.113, -12.565, 18.714], [-1.513, -10.07, 19.702], [-0.282, -5.62, 19.637], [-4.716, -7.854, 19.745], [-3.466, -3.408, 19.61], [1.651, -12.31, 19.634], [-6.668, -1.176, 19.66], [-3.199, -12.061, 20.611], [-1.954, -7.627, 20.596], [1.237, -9.84, 20.523], [-5.149, -5.38, 20.574], [-3.91, -0.952, 20.527], [-0.681, -3.173, 20.526], [-0.451, -11.815, 21.419], [0.817, -7.379, 21.414], [-3.614, -9.605, 21.504], [-2.404, -5.156, 21.434], [-1.125, -0.708, 21.37], [-5.58, -2.938, 21.418], [-0.866, -9.353, 22.361], [0.373, -4.887, 22.252], [-4.121, -7.116, 22.35], [-2.861, -2.667, 22.238], [2.306, -11.534, 22.313], [-5.991, -0.477, 22.355], [-2.558, -11.332, 23.29], [-1.368, -6.874, 23.238], [1.84, -9.109, 23.212], [-4.53, -4.639, 23.275], [-3.305, -0.184, 23.181], [-0.054, -2.431, 23.15]]}}, {"contact_face": "(110)", "contact_strains_percent": [-3.2, -3.9], "area_angstrom2": 102.5, "formula": "Pd73Si128Ta20", "electron_barrier_eV": 0.52, "hole_barrier_eV": 0.6, "interface_energy_J_per_m2": 0.09, "depth_of_the_deepest_atom_whose_bonding_differs_from_the_bulks_angstrom": 3.9, "k_mesh": [4, 2, 1], "largest_force_eV_per_angstrom": 0.115, "relaxation_settled": true, "thickest_mixed_layer_angstrom": 2.3, "contact_atoms": 93, "contact_atoms_over_3.6_angstrom_from_the_semiconductors": 39, "structure_from_the_learned_potential": {"lattice_angstrom": [[-7.693, 0.0, 0.0], [3.846, -13.324, 0.0], [0.024, -3.669, 37.701]], "species": ["Pd", "Pd", "Pd", "Pd", "Pd", "Pd", "Pd", "Pd", "Pd", "Pd", "Ta", "Ta", "Ta", "Ta", "Ta", "Pd", "Pd", "Pd", "Pd", "Pd", "Si", "Pd", "Si", "Si", "Pd", "Pd", "Pd", "Si", "Pd", "Pd", "Si", "Si", "Pd", "Si", "Si", "Pd", "Pd", "Pd", "Pd", "Pd", "Si", "Si", "Si", "Si", "Si", "Si", "Si", "Si", "Si", "Si", "Si", "Si", "Si", "Si", "Si", "Si", "Si", "Si", "Si", "Si", "Si", "Si", "Si", "Si", "Si", "Si", "Si", "Si", "Si", "Si", "Si", "Si", "Si", "Si", "Si", "Si", "Si", "Si", "Si", "Si", "Si", "Si", "Si", "Si", "Si", "Si", "Si", "Si", "Si", "Si", "Si", "Si", "Si", "Si", "Si", "Si", "Si", "Si", "Si", "Si", "Si", "Si", "Si", "Si", "Si", "Si", "Si", "Si", "Si", "Si", "Si", "Si", "Si", "Si", "Si", "Si", "Si", "Si", "Si", "Si", "Si", "Si", "Si", "Si", "Si", "Si", "Si", "Si", "Si", "Si", "Si", "Si", "Si", "Si", "Si", "Si", "Si", "Si", "Si", "Si", "Si", "Si", "Si", "Si", "Si", "Si", "Si", "Si", "Si", "Si", "Si", "Si", "Pd", "Pd", "Pd", "Pd", "Si", "Pd", "Si", "Si", "Si", "Pd", "Pd", "Pd", "Si", "Pd", "Pd", "Pd", "Si", "Si", "Si", "Pd", "Pd", "Pd", "Ta", "Pd", "Pd", "Ta", "Ta", "Ta", "Ta", "Pd", "Pd", "Pd", "Pd", "Pd", "Pd", "Pd", "Pd", "Pd", "Pd", "Ta", "Ta", "Ta", "Ta", "Ta", "Pd", "Pd", "Pd", "Pd", "Pd", "Pd", "Pd", "Pd", "Pd", "Pd", "Pd", "Pd", "Pd", "Pd", "Pd", "Ta", "Ta", "Ta", "Ta", "Ta", "Pd", "Pd", "Pd", "Pd", "Pd"], "cartesian_positions_angstrom": [[1.958, -10.319, -14.546], [1.942, -12.991, -14.484], [2.002, -7.637, -14.489], [-5.765, -2.315, -14.445], [-5.707, -4.983, -14.455], [-1.898, -4.968, -14.421], [-1.915, -10.293, -14.428], [-1.87, -7.656, -14.434], [-1.958, -12.951, -14.41], [-1.863, -2.288, -14.298], [-3.945, -0.903, -13.147], [0.191, -8.97, -13.122], [0.08, -3.748, -13.12], [-3.776, -6.322, -13.138], [-3.939, -11.699, -13.099], [0.102, -11.537, -12.929], [0.076, -6.379, -12.953], [-3.865, -3.528, -12.82], [-3.988, -9.06, -12.794], [0.308, -1.215, -12.484], [-1.831, -10.173, -11.965], [1.988, -13.202, -11.755], [2.054, -7.71, -11.632], [-1.854, -2.377, -11.663], [-1.972, -4.94, -11.557], [-5.72, -5.112, -11.495], [-1.903, -7.74, -11.548], [-5.674, -2.618, -11.458], [-1.868, -12.59, -11.47], [1.872, -10.508, -10.92], [-0.118, -6.028, -10.514], [-3.726, -6.429, -10.482], [-3.788, -1.35, -10.492], [0.262, -12.205, -10.453], [-3.982, -12.308, -10.344], [-0.058, -3.51, -10.222], [-3.233, -9.978, -10.153], [0.4, -8.388, -10.049], [-3.899, -3.965, -9.751], [-6.361, -1.229, -9.555], [1.928, -9.992, -8.512], [-1.866, -3.436, -8.427], [-5.815, -3.36, -8.331], [-0.037, -13.272, -8.286], [-1.916, -9.993, -8.222], [-0.008, -6.667, -8.197], [-3.867, -6.683, -8.172], [3.737, -13.152, -8.121], [-3.805, -2.252, -7.582], [-0.061, -2.168, -7.55], [-3.884, -8.93, -7.488], [0.034, -8.925, -7.495], [-1.932, -5.576, -7.43], [-5.792, -5.553, -7.436], [1.809, -12.103, -7.417], [-1.94, -12.188, -7.413], [0.0, -2.221, -5.104], [1.923, -12.214, -5.104], [0.0, -8.883, -5.104], [-3.846, -2.221, -5.104], [-1.923, -12.214, -5.104], [-3.846, -8.883, -5.104], [-5.77, -5.552, -5.104], [-1.923, -5.552, -5.104], [-5.77, -1.11, -4.318], [-3.846, -11.104, -4.318], [1.923, -7.773, -4.318], [-1.923, -1.11, -4.318], [0.0, -11.104, -4.318], [-1.923, -7.773, -4.318], [-3.846, -4.442, -4.318], [0.0, -4.442, -4.318], [-5.77, -1.11, -1.963], [-3.846, -11.104, -1.963], [1.923, -7.773, -1.963], [-1.923, -1.11, -1.963], [0.0, -11.104, -1.963], [-1.923, -7.773, -1.963], [-3.846, -4.442, -1.963], [0.0, -4.442, -1.963], [-3.846, 0.0, -1.178], [-1.923, -9.993, -1.178], [-3.846, -6.662, -1.178], [0.0, 0.0, -1.178], [1.923, -9.993, -1.178], [0.0, -6.662, -1.178], [-1.923, -3.331, -1.178], [-5.77, -3.331, -1.178], [-3.846, 0.0, 1.178], [-1.923, -9.993, 1.178], [-3.846, -6.662, 1.178], [0.0, 0.0, 1.178], [1.923, -9.993, 1.178], [0.0, -6.662, 1.178], [-1.923, -3.331, 1.178], [-5.77, -3.331, 1.178], [1.923, -12.214, 1.963], [0.0, -8.883, 1.963], [-1.923, -5.552, 1.963], [-1.923, -12.214, 1.963], [-3.846, -8.883, 1.963], [-5.77, -5.552, 1.963], [0.0, -2.221, 1.963], [-3.846, -2.221, 1.963], [1.923, -12.214, 4.318], [0.0, -8.883, 4.318], [-1.923, -5.552, 4.318], [-1.923, -12.214, 4.318], [-3.846, -8.883, 4.318], [-5.77, -5.552, 4.318], [0.0, -2.221, 4.318], [-3.846, -2.221, 4.318], [-3.846, -11.104, 5.104], [1.923, -7.773, 5.104], [0.0, -4.442, 5.104], [0.0, -11.104, 5.104], [-1.923, -7.773, 5.104], [-3.846, -4.442, 5.104], [-5.77, -1.11, 5.104], [-1.923, -1.11, 5.104], [-0.003, -11.092, 7.424], [-3.838, -11.123, 7.435], [-3.854, -4.458, 7.449], [-5.767, -1.125, 7.46], [-0.015, -4.465, 7.46], [-1.926, -1.108, 7.482], [1.912, -7.721, 7.495], [-1.929, -7.751, 7.516], [1.934, -9.979, 8.125], [-1.929, -10.011, 8.204], [-5.78, -3.364, 8.212], [-1.938, -3.352, 8.216], [-0.016, -13.293, 8.222], [-7.672, -0.006, 8.267], [-3.854, -6.634, 8.346], [-0.012, -6.638, 8.393], [1.866, -10.02, 10.44], [-1.953, -10.07, 10.533], [-5.803, -3.414, 10.557], [-1.975, -3.392, 10.558], [-0.079, -13.302, 10.589], [-7.648, -0.05, 10.653], [-3.882, -6.648, 10.79], [-0.033, -6.627, 10.864], [-3.902, -2.225, 11.193], [-3.874, -8.964, 11.244], [1.935, -12.247, 11.249], [-0.033, -2.299, 11.287], [-0.054, -8.95, 11.286], [-1.917, -12.175, 11.627], [-1.982, -5.47, 11.705], [-5.771, -5.476, 11.715], [2.414, -10.623, 13.031], [0.328, -12.489, 13.148], [-3.574, -12.947, 13.272], [-0.038, -5.468, 13.438], [0.073, -9.817, 13.451], [-3.8, -6.29, 13.47], [-3.754, -1.902, 13.474], [-0.137, -2.842, 13.556], [-3.712, -8.863, 13.584], [-5.472, -3.824, 13.897], [-2.233, -3.792, 14.101], [-1.777, -11.122, 14.411], [-5.384, -0.251, 14.407], [1.809, -8.316, 14.46], [-1.725, -8.343, 14.589], [-1.725, -1.088, 14.716], [2.015, -11.936, 14.917], [-5.764, -5.952, 15.014], [-1.88, -5.968, 15.062], [-6.816, -1.897, 15.445], [-4.024, -10.116, 15.677], [0.034, -12.662, 16.009], [-3.943, -2.105, 16.032], [-3.871, -4.749, 16.055], [0.068, -7.126, 16.088], [0.069, -4.346, 16.121], [0.089, -9.91, 16.104], [-3.83, -7.472, 16.23], [-3.636, -12.777, 16.223], [-1.904, -3.294, 17.423], [-1.881, -11.276, 17.454], [-1.855, -8.651, 17.475], [1.989, -11.331, 17.473], [-1.844, -0.684, 17.47], [1.96, -8.654, 17.538], [-1.888, -5.963, 17.541], [-5.736, -5.964, 17.587], [-5.727, -3.309, 17.604], [-5.652, -0.66, 17.604], [-3.779, -4.644, 18.946], [0.029, -1.983, 18.921], [-3.789, -9.981, 18.903], [0.039, -7.307, 18.941], [0.089, -12.636, 18.907], [0.01, -4.636, 18.976], [-3.758, -1.996, 18.975], [0.06, -9.983, 18.946], [-3.785, -7.319, 18.979], [-3.791, -12.637, 18.949], [-5.724, -3.321, 20.405], [-1.86, -0.642, 20.356], [1.982, -8.64, 20.399], [-1.878, -5.979, 20.432], [-1.858, -11.313, 20.35], [-5.723, -5.984, 20.405], [-1.88, -3.315, 20.405], [1.996, -11.303, 20.375], [-1.863, -8.645, 20.379], [-5.712, -0.652, 20.386], [-3.773, -7.301, 21.891], [0.054, -4.653, 21.843], [-3.767, -12.638, 21.83], [0.048, -9.982, 21.795], [-3.808, -1.979, 21.804], [0.035, -7.316, 21.835], [-3.807, -4.653, 21.832], [0.05, -12.636, 21.794], [-3.758, -9.972, 21.781], [0.064, -1.983, 21.789]]}, "structure_relaxed_in_r2scan": {"lattice_angstrom": [[-7.693, 0.0, 0.0], [3.846, -13.324, 0.0], [0.032, -3.634, 37.716]], "species": ["Pd", "Pd", "Pd", "Pd", "Pd", "Pd", "Pd", "Pd", "Pd", "Pd", "Ta", "Ta", "Ta", "Ta", "Ta", "Pd", "Pd", "Pd", "Pd", "Pd", "Si", "Pd", "Si", "Si", "Pd", "Pd", "Pd", "Si", "Pd", "Pd", "Si", "Si", "Pd", "Si", "Si", "Pd", "Pd", "Pd", "Pd", "Pd", "Si", "Si", "Si", "Si", "Si", "Si", "Si", "Si", "Si", "Si", "Si", "Si", "Si", "Si", "Si", "Si", "Si", "Si", "Si", "Si", "Si", "Si", "Si", "Si", "Si", "Si", "Si", "Si", "Si", "Si", "Si", "Si", "Si", "Si", "Si", "Si", "Si", "Si", "Si", "Si", "Si", "Si", "Si", "Si", "Si", "Si", "Si", "Si", "Si", "Si", "Si", "Si", "Si", "Si", "Si", "Si", "Si", "Si", "Si", "Si", "Si", "Si", "Si", "Si", "Si", "Si", "Si", "Si", "Si", "Si", "Si", "Si", "Si", "Si", "Si", "Si", "Si", "Si", "Si", "Si", "Si", "Si", "Si", "Si", "Si", "Si", "Si", "Si", "Si", "Si", "Si", "Si", "Si", "Si", "Si", "Si", "Si", "Si", "Si", "Si", "Si", "Si", "Si", "Si", "Si", "Si", "Si", "Si", "Si", "Si", "Si", "Si", "Pd", "Pd", "Pd", "Pd", "Si", "Pd", "Si", "Si", "Si", "Pd", "Pd", "Pd", "Si", "Pd", "Pd", "Pd", "Si", "Si", "Si", "Pd", "Pd", "Pd", "Ta", "Pd", "Pd", "Ta", "Ta", "Ta", "Ta", "Pd", "Pd", "Pd", "Pd", "Pd", "Pd", "Pd", "Pd", "Pd", "Pd", "Ta", "Ta", "Ta", "Ta", "Ta", "Pd", "Pd", "Pd", "Pd", "Pd", "Pd", "Pd", "Pd", "Pd", "Pd", "Pd", "Pd", "Pd", "Pd", "Pd", "Ta", "Ta", "Ta", "Ta", "Ta", "Pd", "Pd", "Pd", "Pd", "Pd"], "cartesian_positions_angstrom": [[1.95, -10.344, -14.513], [1.962, -13.027, -14.472], [1.997, -7.67, -14.455], [-5.767, -2.344, -14.427], [-5.72, -5.014, -14.463], [-1.908, -5.003, -14.436], [-1.947, -10.322, -14.386], [-1.887, -7.686, -14.45], [-1.952, -12.999, -14.421], [-1.874, -2.331, -14.332], [-3.906, -0.928, -13.147], [0.132, -8.991, -13.135], [0.074, -3.771, -13.136], [-3.775, -6.358, -13.142], [-3.927, -11.717, -13.097], [0.087, -11.576, -12.95], [0.042, -6.395, -12.959], [-3.87, -3.589, -12.84], [-3.971, -9.085, -12.758], [0.21, -1.224, -12.523], [-1.771, -10.225, -11.852], [1.961, -13.177, -11.717], [2.0, -7.741, -11.671], [-1.896, -2.356, -11.694], [-1.981, -4.961, -11.576], [-5.72, -5.155, -11.49], [-1.953, -7.718, -11.498], [-5.68, -2.579, -11.532], [-1.881, -12.678, -11.498], [1.891, -10.526, -10.846], [-0.128, -6.015, -10.511], [-3.748, -6.356, -10.464], [-3.837, -1.291, -10.449], [0.217, -12.161, -10.443], [-3.942, -12.213, -10.372], [-0.115, -3.514, -10.271], [-3.233, -9.879, -10.117], [0.379, -8.402, -10.073], [-3.87, -3.91, -9.764], [-6.433, -1.308, -9.573], [1.909, -9.98, -8.462], [-1.846, -3.458, -8.414], [-5.771, -3.348, -8.296], [-0.013, -13.241, -8.277], [-1.916, -9.958, -8.181], [0.0, -6.656, -8.213], [-3.881, -6.691, -8.162], [3.796, -13.117, -8.164], [-3.79, -2.228, -7.611], [-0.055, -2.165, -7.588], [-3.898, -8.916, -7.47], [0.033, -8.899, -7.485], [-1.932, -5.588, -7.432], [-5.794, -5.539, -7.438], [1.849, -12.103, -7.42], [-1.91, -12.15, -7.403], [0.0, -2.221, -5.104], [1.923, -12.214, -5.104], [0.0, -8.883, -5.104], [-3.846, -2.221, -5.104], [-1.923, -12.214, -5.104], [-3.846, -8.883, -5.104], [-5.77, -5.552, -5.104], [-1.923, -5.552, -5.104], [-5.77, -1.11, -4.318], [-3.846, -11.104, -4.318], [1.923, -7.773, -4.318], [-1.923, -1.11, -4.318], [0.0, -11.104, -4.318], [-1.923, -7.773, -4.318], [-3.846, -4.442, -4.318], [0.0, -4.442, -4.318], [-5.77, -1.11, -1.963], [-3.846, -11.104, -1.963], [1.923, -7.773, -1.963], [-1.923, -1.11, -1.963], [0.0, -11.104, -1.963], [-1.923, -7.773, -1.963], [-3.846, -4.442, -1.963], [0.0, -4.442, -1.963], [-3.846, 0.0, -1.178], [-1.923, -9.993, -1.178], [-3.846, -6.662, -1.178], [0.0, 0.0, -1.178], [1.923, -9.993, -1.178], [0.0, -6.662, -1.178], [-1.923, -3.331, -1.178], [-5.77, -3.331, -1.178], [-3.846, 0.0, 1.178], [-1.923, -9.993, 1.178], [-3.846, -6.662, 1.178], [0.0, 0.0, 1.178], [1.923, -9.993, 1.178], [0.0, -6.662, 1.178], [-1.923, -3.331, 1.178], [-5.77, -3.331, 1.178], [1.923, -12.214, 1.963], [0.0, -8.883, 1.963], [-1.923, -5.552, 1.963], [-1.923, -12.214, 1.963], [-3.846, -8.883, 1.963], [-5.77, -5.552, 1.963], [0.0, -2.221, 1.963], [-3.846, -2.221, 1.963], [1.923, -12.214, 4.318], [0.0, -8.883, 4.318], [-1.923, -5.552, 4.318], [-1.923, -12.214, 4.318], [-3.846, -8.883, 4.318], [-5.77, -5.552, 4.318], [0.0, -2.221, 4.318], [-3.846, -2.221, 4.318], [-3.846, -11.104, 5.104], [1.923, -7.773, 5.104], [0.0, -4.442, 5.104], [0.0, -11.104, 5.104], [-1.923, -7.773, 5.104], [-3.846, -4.442, 5.104], [-5.77, -1.11, 5.104], [-1.923, -1.11, 5.104], [-0.004, -11.086, 7.424], [-3.836, -11.125, 7.439], [-3.856, -4.455, 7.449], [-5.771, -1.114, 7.459], [-0.019, -4.459, 7.467], [-1.928, -1.102, 7.485], [1.91, -7.716, 7.493], [-1.927, -7.748, 7.519], [1.937, -9.968, 8.118], [-1.929, -10.006, 8.215], [-5.78, -3.35, 8.208], [-1.946, -3.342, 8.223], [-0.018, -13.284, 8.224], [-7.677, -0.007, 8.278], [-3.853, -6.633, 8.34], [-0.015, -6.635, 8.401], [1.877, -10.018, 10.424], [-1.947, -10.065, 10.552], [-5.816, -3.398, 10.55], [-1.983, -3.378, 10.569], [-0.089, -13.283, 10.591], [-7.674, -0.046, 10.666], [-3.89, -6.644, 10.772], [-0.034, -6.624, 10.876], [-3.918, -2.2, 11.202], [-3.871, -8.95, 11.256], [1.919, -12.217, 11.242], [-0.044, -2.297, 11.328], [-0.031, -8.95, 11.305], [-1.938, -12.184, 11.607], [-1.992, -5.464, 11.684], [-5.765, -5.467, 11.682], [2.455, -10.654, 13.076], [0.333, -12.51, 13.174], [-3.535, -12.96, 13.273], [-0.037, -5.51, 13.43], [0.104, -9.856, 13.467], [-3.79, -6.309, 13.428], [-3.755, -1.945, 13.5], [-0.126, -2.955, 13.584], [-3.706, -8.852, 13.606], [-5.448, -3.905, 13.806], [-2.275, -3.859, 13.975], [-1.764, -11.117, 14.452], [-5.377, -0.225, 14.421], [1.809, -8.297, 14.445], [-1.675, -8.339, 14.525], [-1.732, -1.139, 14.683], [2.05, -11.976, 14.916], [-5.773, -5.944, 15.035], [-1.881, -5.982, 15.074], [-6.817, -1.877, 15.395], [-3.992, -10.105, 15.714], [0.069, -12.668, 16.004], [-3.898, -2.085, 16.066], [-3.846, -4.72, 16.073], [0.063, -7.145, 16.107], [0.054, -4.32, 16.109], [0.086, -9.886, 16.127], [-3.828, -7.467, 16.179], [-3.639, -12.791, 16.228], [-1.897, -3.299, 17.455], [-1.874, -11.279, 17.444], [-1.864, -8.654, 17.464], [1.979, -11.33, 17.471], [-1.825, -0.7, 17.463], [1.97, -8.648, 17.529], [-1.888, -5.965, 17.547], [-5.726, -5.953, 17.578], [-5.732, -3.293, 17.57], [-5.629, -0.653, 17.576], [-3.783, -4.638, 18.958], [0.027, -1.982, 18.949], [-3.786, -9.975, 18.897], [0.041, -7.31, 18.963], [0.09, -12.634, 18.936], [0.019, -4.643, 18.986], [-3.751, -1.981, 18.994], [0.061, -9.983, 18.95], [-3.784, -7.307, 18.982], [-3.797, -12.636, 18.961], [-5.712, -3.317, 20.39], [-1.862, -0.639, 20.384], [1.982, -8.642, 20.393], [-1.876, -5.976, 20.428], [-1.857, -11.31, 20.351], [-5.722, -5.979, 20.401], [-1.875, -3.307, 20.412], [1.989, -11.3, 20.387], [-1.86, -8.648, 20.375], [-5.71, -0.652, 20.39], [-3.78, -7.306, 21.866], [0.061, -4.647, 21.834], [-3.766, -12.643, 21.812], [0.05, -9.979, 21.814], [-3.812, -1.983, 21.837], [0.04, -7.311, 21.834], [-3.799, -4.656, 21.832], [0.042, -12.639, 21.793], [-3.765, -9.974, 21.784], [0.074, -1.978, 21.798]]}}, {"contact_face": "(103)", "contact_strains_percent": [-1.2, -5.9], "area_angstrom2": 102.5, "formula": "Pd76Si112Ta20", "electron_barrier_eV": 0.6, "hole_barrier_eV": 0.52, "interface_energy_J_per_m2": -0.0, "depth_of_the_deepest_atom_whose_bonding_differs_from_the_bulks_angstrom": 4.0, "k_mesh": [4, 2, 1], "largest_force_eV_per_angstrom": 0.046, "relaxation_settled": true, "thickest_mixed_layer_angstrom": 2.9, "contact_atoms": 96, "contact_atoms_over_3.6_angstrom_from_the_semiconductors": 43, "structure_from_the_learned_potential": {"lattice_angstrom": [[7.693, 0.0, 0.0], [0.0, 13.324, 0.0], [-1.637, 1.349, 35.118]], "species": ["Pd", "Pd", "Pd", "Pd", "Pd", "Pd", "Pd", "Pd", "Ta", "Ta", "Ta", "Ta", "Pd", "Pd", "Pd", "Pd", "Pd", "Pd", "Si", "Si", "Si", "Pd", "Si", "Pd", "Pd", "Pd", "Pd", "Si", "Si", "Pd", "Si", "Si", "Pd", "Pd", "Si", "Si", "Si", "Si", "Si", "Si", "Si", "Si", "Si", "Si", "Si", "Si", "Si", "Si", "Si", "Si", "Si", "Si", "Si", "Si", "Si", "Si", "Si", "Si", "Si", "Si", "Si", "Si", "Si", "Si", "Si", "Si", "Si", "Si", "Si", "Si", "Si", "Si", "Si", "Si", "Si", "Si", "Si", "Si", "Si", "Si", "Si", "Si", "Si", "Si", "Si", "Si", "Si", "Si", "Si", "Si", "Si", "Si", "Si", "Si", "Si", "Si", "Si", "Si", "Si", "Si", "Si", "Si", "Si", "Si", "Si", "Si", "Si", "Si", "Si", "Si", "Si", "Si", "Si", "Si", "Si", "Si", "Si", "Si", "Si", "Si", "Si", "Si", "Si", "Si", "Si", "Si", "Si", "Si", "Si", "Si", "Pd", "Pd", "Pd", "Si", "Pd", "Si", "Si", "Pd", "Pd", "Pd", "Si", "Si", "Pd", "Si", "Pd", "Si", "Pd", "Pd", "Pd", "Pd", "Pd", "Si", "Ta", "Ta", "Ta", "Ta", "Pd", "Pd", "Pd", "Pd", "Pd", "Pd", "Pd", "Pd", "Pd", "Pd", "Pd", "Pd", "Ta", "Ta", "Ta", "Ta", "Pd", "Pd", "Pd", "Pd", "Pd", "Pd", "Pd", "Pd", "Pd", "Pd", "Pd", "Pd", "Ta", "Ta", "Ta", "Ta", "Pd", "Pd", "Pd", "Pd", "Pd", "Pd", "Pd", "Pd", "Pd", "Pd", "Pd", "Pd", "Ta", "Ta", "Ta", "Ta", "Pd", "Pd", "Pd", "Pd"], "cartesian_positions_angstrom": [[1.53, 6.492, -14.121], [3.514, 13.158, -14.11], [7.369, 13.182, -14.116], [5.419, 6.483, -14.124], [1.509, 9.096, -13.757], [5.494, 9.096, -13.716], [3.504, 2.459, -13.632], [7.356, 2.465, -13.572], [7.335, 4.99, -13.124], [5.461, 11.689, -13.086], [1.579, 11.682, -13.074], [3.45, 4.974, -13.032], [3.486, 7.656, -12.665], [1.612, 0.924, -12.476], [5.442, 0.935, -12.485], [7.277, 7.48, -12.272], [3.564, 10.232, -11.774], [7.383, 10.189, -11.747], [1.614, 8.646, -11.41], [5.348, 8.594, -11.32], [3.57, 2.002, -11.254], [1.081, 3.675, -11.238], [7.358, 1.756, -11.18], [5.814, 3.686, -10.869], [3.575, 12.729, -10.804], [7.465, 12.701, -10.774], [4.834, 6.306, -10.729], [7.196, 5.716, -10.476], [5.509, 11.08, -10.401], [1.817, 6.285, -11.024], [1.691, 11.061, -10.397], [3.329, 4.387, -10.38], [1.708, 1.312, -9.767], [5.407, 1.216, -9.751], [3.966, 6.617, -8.446], [2.017, 3.359, -8.393], [5.82, 3.3, -8.346], [3.818, 13.25, -8.327], [7.679, 13.298, -8.327], [0.032, 6.568, -8.294], [5.74, 10.06, -8.241], [1.877, 10.035, -8.245], [1.998, 7.725, -7.605], [5.815, 7.77, -7.529], [3.936, 4.438, -7.468], [0.063, 4.373, -7.479], [7.669, 11.123, -7.424], [3.809, 11.088, -7.422], [1.98, 1.068, -7.418], [5.809, 1.073, -7.404], [5.77, 7.773, -5.104], [1.923, 7.773, -5.104], [0.0, 11.104, -5.104], [5.77, 1.11, -5.104], [3.846, 11.104, -5.104], [1.923, 1.11, -5.104], [0.0, 4.442, -5.104], [3.846, 4.442, -5.104], [0.0, 8.883, -4.318], [3.846, 8.883, -4.318], [1.923, 12.214, -4.318], [0.0, 2.221, -4.318], [5.77, 12.214, -4.318], [3.846, 2.221, -4.318], [1.923, 5.552, -4.318], [5.77, 5.552, -4.318], [0.0, 8.883, -1.963], [3.846, 8.883, -1.963], [1.923, 12.214, -1.963], [0.0, 2.221, -1.963], [5.77, 12.214, -1.963], [3.846, 2.221, -1.963], [1.923, 5.552, -1.963], [5.77, 5.552, -1.963], [1.923, 9.993, -1.178], [5.77, 9.993, -1.178], [3.846, 13.324, -1.178], [1.923, 3.331, -1.178], [0.0, 0.0, -1.178], [5.77, 3.331, -1.178], [3.846, 6.662, -1.178], [0.0, 6.662, -1.178], [1.923, 9.993, 1.178], [5.77, 9.993, 1.178], [3.846, 13.324, 1.178], [1.923, 3.331, 1.178], [7.693, 13.324, 1.178], [5.77, 3.331, 1.178], [3.846, 6.662, 1.178], [7.693, 6.662, 1.178], [3.846, 11.104, 1.963], [0.0, 11.104, 1.963], [5.77, 1.11, 1.963], [3.846, 4.442, 1.963], [1.923, 1.11, 1.963], [0.0, 4.442, 1.963], [5.77, 7.773, 1.963], [1.923, 7.773, 1.963], [3.846, 11.104, 4.318], [7.693, 11.104, 4.318], [5.77, 1.11, 4.318], [3.846, 4.442, 4.318], [1.923, 1.11, 4.318], [7.693, 4.442, 4.318], [5.77, 7.773, 4.318], [1.923, 7.773, 4.318], [5.77, 12.214, 5.104], [1.923, 12.214, 5.104], [0.0, 2.221, 5.104], [5.77, 5.552, 5.104], [3.846, 2.221, 5.104], [1.923, 5.552, 5.104], [0.0, 8.883, 5.104], [3.846, 8.883, 5.104], [-0.002, 8.997, 7.379], [5.761, 12.202, 7.418], [1.936, 12.214, 7.434], [0.01, 2.225, 7.486], [1.923, 5.687, 7.449], [5.757, 5.646, 7.514], [3.83, 8.902, 7.532], [3.866, 2.272, 7.538], [1.913, 3.443, 8.156], [-0.004, 13.255, 8.22], [3.865, -0.024, 8.29], [5.825, 3.372, 8.256], [5.724, 10.053, 8.374], [1.921, 10.05, 8.372], [3.832, 6.7, 8.431], [7.681, 6.708, 8.392], [7.564, 8.803, 9.698], [4.946, 1.891, 9.948], [5.613, 4.928, 10.103], [1.87, 4.769, 10.25], [2.167, 2.291, 10.36], [7.599, 12.162, 10.363], [3.781, 12.29, 10.451], [5.669, 10.532, 10.807], [1.868, 10.618, 10.804], [3.538, 6.534, 10.836], [7.448, 1.341, 11.036], [5.683, 7.91, 11.089], [7.854, 6.438, 11.004], [1.851, 8.228, 11.113], [0.022, 3.724, 11.367], [3.929, 3.78, 11.411], [1.818, -0.132, 11.738], [5.702, 13.076, 11.76], [3.804, 9.017, 12.285], [5.697, 2.399, 12.53], [7.611, 9.042, 12.436], [1.818, 2.19, 12.731], [1.874, 4.98, 12.964], [5.816, 5.016, 12.942], [3.763, 11.602, 13.016], [7.62, 11.604, 13.03], [3.722, 0.861, 13.558], [1.884, 7.482, 13.46], [5.7, 7.49, 13.495], [7.652, 0.856, 13.595], [3.717, 3.476, 13.967], [5.678, 10.104, 14.028], [1.877, 10.085, 14.009], [7.696, 3.439, 14.105], [7.655, 6.058, 14.658], [5.69, 12.711, 14.676], [3.794, 6.051, 14.674], [1.855, 12.687, 14.71], [5.678, 1.971, 15.272], [3.779, 8.609, 15.227], [1.893, 1.95, 15.428], [7.635, 8.622, 15.237], [5.714, 4.535, 15.775], [3.784, 11.188, 15.796], [1.879, 4.546, 15.832], [7.617, 11.193, 15.78], [5.719, 7.135, 16.348], [3.803, 0.458, 16.412], [1.861, 7.142, 16.355], [7.61, 0.473, 16.396], [7.62, 3.077, 16.982], [5.706, 9.724, 16.931], [3.81, 3.078, 16.977], [1.855, 9.733, 16.914], [5.716, 12.306, 17.524], [3.787, 5.658, 17.513], [1.85, 12.314, 17.518], [7.634, 5.651, 17.513], [5.714, 1.563, 18.119], [3.776, 8.226, 18.055], [1.868, 1.573, 18.126], [7.634, 8.223, 18.068], [5.71, 4.167, 18.682], [3.773, 10.834, 18.616], [1.868, 4.167, 18.664], [7.636, 10.828, 18.608], [7.653, 0.104, 19.257], [5.702, 6.766, 19.213], [3.779, 0.106, 19.254], [1.86, 6.765, 19.247], [5.689, 9.336, 19.723], [3.796, 2.685, 19.795], [1.867, 9.334, 19.721], [7.637, 2.685, 19.795], [5.71, 11.95, 20.317], [3.787, 5.257, 20.385], [1.872, 11.907, 20.383], [7.626, 5.262, 20.37]]}, "structure_relaxed_in_r2scan": {"lattice_angstrom": [[7.693, 0.0, 0.0], [0.0, 13.324, 0.0], [-1.639, 1.343, 35.122]], "species": ["Pd", "Pd", "Pd", "Pd", "Pd", "Pd", "Pd", "Pd", "Ta", "Ta", "Ta", "Ta", "Pd", "Pd", "Pd", "Pd", "Pd", "Pd", "Si", "Si", "Si", "Pd", "Si", "Pd", "Pd", "Pd", "Pd", "Si", "Si", "Pd", "Si", "Si", "Pd", "Pd", "Si", "Si", "Si", "Si", "Si", "Si", "Si", "Si", "Si", "Si", "Si", "Si", "Si", "Si", "Si", "Si", "Si", "Si", "Si", "Si", "Si", "Si", "Si", "Si", "Si", "Si", "Si", "Si", "Si", "Si", "Si", "Si", "Si", "Si", "Si", "Si", "Si", "Si", "Si", "Si", "Si", "Si", "Si", "Si", "Si", "Si", "Si", "Si", "Si", "Si", "Si", "Si", "Si", "Si", "Si", "Si", "Si", "Si", "Si", "Si", "Si", "Si", "Si", "Si", "Si", "Si", "Si", "Si", "Si", "Si", "Si", "Si", "Si", "Si", "Si", "Si", "Si", "Si", "Si", "Si", "Si", "Si", "Si", "Si", "Si", "Si", "Si", "Si", "Si", "Si", "Si", "Si", "Si", "Si", "Si", "Si", "Pd", "Pd", "Pd", "Si", "Pd", "Si", "Si", "Pd", "Pd", "Pd", "Si", "Si", "Pd", "Si", "Pd", "Si", "Pd", "Pd", "Pd", "Pd", "Pd", "Si", "Ta", "Ta", "Ta", "Ta", "Pd", "Pd", "Pd", "Pd", "Pd", "Pd", "Pd", "Pd", "Pd", "Pd", "Pd", "Pd", "Ta", "Ta", "Ta", "Ta", "Pd", "Pd", "Pd", "Pd", "Pd", "Pd", "Pd", "Pd", "Pd", "Pd", "Pd", "Pd", "Ta", "Ta", "Ta", "Ta", "Pd", "Pd", "Pd", "Pd", "Pd", "Pd", "Pd", "Pd", "Pd", "Pd", "Pd", "Pd", "Ta", "Ta", "Ta", "Ta", "Pd", "Pd", "Pd", "Pd"], "cartesian_positions_angstrom": [[1.532, 6.52, -14.154], [3.513, 13.186, -14.117], [7.381, 13.21, -14.098], [5.42, 6.518, -14.151], [1.532, 9.12, -13.764], [5.482, 9.117, -13.723], [3.518, 2.475, -13.61], [7.352, 2.497, -13.545], [7.322, 5.034, -13.148], [5.459, 11.693, -13.109], [1.594, 11.688, -13.088], [3.451, 5.01, -13.078], [3.487, 7.647, -12.636], [1.624, 0.926, -12.448], [5.437, 0.921, -12.477], [7.3, 7.529, -12.344], [3.576, 10.224, -11.825], [7.375, 10.211, -11.784], [1.605, 8.671, -11.385], [5.372, 8.588, -11.309], [3.585, 1.988, -11.252], [1.002, 3.699, -11.204], [7.346, 1.743, -11.165], [5.749, 3.694, -10.892], [3.568, 12.685, -10.772], [7.481, 12.685, -10.74], [4.82, 6.322, -10.663], [7.157, 5.746, -10.495], [5.501, 11.074, -10.404], [1.762, 6.304, -11.036], [1.697, 11.02, -10.395], [3.258, 4.462, -10.462], [1.757, 1.377, -9.775], [5.399, 1.217, -9.762], [3.959, 6.59, -8.394], [2.019, 3.369, -8.376], [5.801, 3.271, -8.334], [3.811, 13.218, -8.279], [7.674, 13.266, -8.302], [0.01, 6.563, -8.309], [5.723, 10.037, -8.256], [1.867, 10.005, -8.252], [1.978, 7.7, -7.605], [5.8, 7.757, -7.52], [3.927, 4.414, -7.457], [0.041, 4.366, -7.489], [7.658, 11.093, -7.423], [3.798, 11.057, -7.412], [1.949, 1.039, -7.43], [5.784, 1.05, -7.411], [5.77, 7.773, -5.104], [1.923, 7.773, -5.104], [0.0, 11.104, -5.104], [5.77, 1.11, -5.104], [3.846, 11.104, -5.104], [1.923, 1.11, -5.104], [0.0, 4.442, -5.104], [3.846, 4.442, -5.104], [0.0, 8.883, -4.318], [3.846, 8.883, -4.318], [1.923, 12.214, -4.318], [0.0, 2.221, -4.318], [5.77, 12.214, -4.318], [3.846, 2.221, -4.318], [1.923, 5.552, -4.318], [5.77, 5.552, -4.318], [0.0, 8.883, -1.963], [3.846, 8.883, -1.963], [1.923, 12.214, -1.963], [0.0, 2.221, -1.963], [5.77, 12.214, -1.963], [3.846, 2.221, -1.963], [1.923, 5.552, -1.963], [5.77, 5.552, -1.963], [1.923, 9.993, -1.178], [5.77, 9.993, -1.178], [3.846, 13.324, -1.178], [1.923, 3.331, -1.178], [0.0, 0.0, -1.178], [5.77, 3.331, -1.178], [3.846, 6.662, -1.178], [0.0, 6.662, -1.178], [1.923, 9.993, 1.178], [5.77, 9.993, 1.178], [3.846, 13.324, 1.178], [1.923, 3.331, 1.178], [7.693, 13.324, 1.178], [5.77, 3.331, 1.178], [3.846, 6.662, 1.178], [7.693, 6.662, 1.178], [3.846, 11.104, 1.963], [0.0, 11.104, 1.963], [5.77, 1.11, 1.963], [3.846, 4.442, 1.963], [1.923, 1.11, 1.963], [0.0, 4.442, 1.963], [5.77, 7.773, 1.963], [1.923, 7.773, 1.963], [3.846, 11.104, 4.318], [7.693, 11.104, 4.318], [5.77, 1.11, 4.318], [3.846, 4.442, 4.318], [1.923, 1.11, 4.318], [7.693, 4.442, 4.318], [5.77, 7.773, 4.318], [1.923, 7.773, 4.318], [5.77, 12.214, 5.104], [1.923, 12.214, 5.104], [0.0, 2.221, 5.104], [5.77, 5.552, 5.104], [3.846, 2.221, 5.104], [1.923, 5.552, 5.104], [0.0, 8.883, 5.104], [3.846, 8.883, 5.104], [0.033, 9.018, 7.402], [5.76, 12.227, 7.422], [1.931, 12.248, 7.44], [0.012, 2.243, 7.487], [1.935, 5.689, 7.427], [5.77, 5.665, 7.517], [3.839, 8.935, 7.519], [3.881, 2.285, 7.541], [1.93, 3.453, 8.121], [-0.013, 13.287, 8.283], [3.867, -0.008, 8.303], [5.829, 3.4, 8.259], [5.742, 10.066, 8.327], [1.935, 10.079, 8.343], [3.826, 6.733, 8.378], [7.706, 6.754, 8.289], [7.304, 8.671, 9.743], [4.971, 1.905, 9.948], [5.595, 4.987, 10.15], [1.919, 4.645, 10.275], [2.162, 2.223, 10.297], [7.584, 12.016, 10.356], [3.821, 12.294, 10.443], [5.614, 10.583, 10.782], [1.901, 10.604, 10.769], [3.416, 6.537, 10.77], [7.412, 1.289, 10.789], [5.696, 7.498, 11.128], [8.064, 6.376, 10.991], [1.84, 8.285, 11.088], [0.021, 3.648, 11.339], [3.924, 3.718, 11.424], [1.827, -0.154, 11.702], [5.742, 13.086, 11.776], [3.86, 8.947, 12.254], [5.714, 2.371, 12.505], [7.6, 9.036, 12.401], [1.82, 2.175, 12.67], [1.843, 4.939, 12.974], [5.834, 4.998, 12.897], [3.768, 11.591, 13.001], [7.638, 11.581, 13.04], [3.691, 0.842, 13.545], [1.875, 7.445, 13.439], [5.722, 7.491, 13.542], [7.692, 0.835, 13.553], [3.741, 3.46, 13.953], [5.678, 10.1, 13.994], [1.902, 10.048, 13.966], [7.687, 3.394, 14.138], [7.649, 6.021, 14.657], [5.694, 12.702, 14.641], [3.796, 6.034, 14.641], [1.857, 12.651, 14.7], [5.676, 1.958, 15.245], [3.79, 8.605, 15.208], [1.915, 1.924, 15.418], [7.64, 8.62, 15.214], [5.708, 4.526, 15.785], [3.796, 11.18, 15.771], [1.888, 4.526, 15.829], [7.612, 11.191, 15.767], [5.722, 7.129, 16.332], [3.821, 0.444, 16.411], [1.865, 7.135, 16.314], [7.605, 0.48, 16.376], [7.627, 3.077, 16.983], [5.709, 9.725, 16.915], [3.814, 3.071, 16.986], [1.86, 9.737, 16.892], [5.724, 12.31, 17.522], [3.791, 5.654, 17.487], [1.851, 12.317, 17.501], [7.642, 5.648, 17.502], [5.719, 1.572, 18.128], [3.779, 8.234, 18.035], [1.867, 1.573, 18.116], [7.641, 8.228, 18.044], [5.712, 4.179, 18.7], [3.782, 10.844, 18.612], [1.874, 4.17, 18.688], [7.643, 10.832, 18.606], [7.65, 0.111, 19.255], [5.706, 6.783, 19.196], [3.785, 0.117, 19.262], [1.861, 6.776, 19.218], [5.703, 9.352, 19.718], [3.807, 2.696, 19.804], [1.869, 9.342, 19.724], [7.632, 2.693, 19.805], [5.714, 11.97, 20.329], [3.786, 5.28, 20.381], [1.874, 11.936, 20.365], [7.633, 5.277, 20.379]]}}], "notes_on_the_results": {"notes": ["in all of its cells the two crystals have mixed, so the interface isn't abrupt: the barrier there is that of the mixed layer found, and not of the contact's own crystal and face, and the interface energy includes the heat of that reaction, as far as this thin cell and short search let it go", "the search could add or remove atoms at the chemical potentials given, as if from a reservoir, and the interface energy includes what that gained; had the two crystals been their only source, with pure elements left over, the same cells would give 0.39 J/m², or less if those elements reacted in turn"]}, "run_times": ["structure search with the learned potential PET-MAD, 7 runs (208 to 247 atoms): 909 to 1,409 s each on 16 vCPUs (AMD EPYC).", "r²SCAN relaxation in our DFT code, 4 runs (208 to 222 atoms): 305 to 471 s each on 16 vCPUs (AMD EPYC, Intel Xeon).", "r²SCAN single point in our DFT code (222 atoms): 960 s on 16 vCPUs (AMD EPYC).", "r²SCAN single point in our DFT code, 3 runs (208 to 221 atoms): 284 to 303 s each on 16 vCPUs (AMD EPYC)."]}